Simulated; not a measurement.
{"formula": "K2SeBr6", "space_group": "P4/mnc", "property": "point defect", "of": {"defect": "interstitial Cu"}, "method": {"name": "r²SCAN+rVV10 supercell at one k-point, searched from several starting structures in PBEsol, corrected for its size, and set against HSE06's band edges", "program": "VASP 6.6.1, with our DFT code for the band edges and the permittivity, and pydefect 0.10.1 for the correction"}, "notes": ["Charges from +3 to −3 were calculated, in a supercell of 54 atoms whose images lie 10.1 Å apart. There, at one mean-value k-point, away from Γ, VASP relaxed 17 defect structures with PBEsol, and then, with r²SCAN+rVV10, the best at each charge that the defect held. A relaxation stops, often at its first step in the second functional, once it is predicted to gain under 4 meV more in the first or 8 meV in the second, and that gain is counted. One that runs out of steps may have up to 50 meV left. The size correction (after Kumagai and Oba) uses a static permittivity of 7.9 to 10.6 by axis.", "Each charge's spin was chosen at a k-point that splits degenerate levels, and in PBEsol unless another came close there, so a higher one may be the true one. Only its likeliest places were calculated, so a lower one may have been missed. Only the nearest neighbours are listed, so longer bonds may be left out.", "The remaining notes are on the crystal's structure and ground state.", "The gap of a halide in r²SCAN+rVV10 is typically 25 to 35% too narrow, by our tests."], "caution": "Some of these results are doubtful; see the notes after them.", "values": {"stable_charges": null, "transition_levels": null, "formation_energy_with_fermi_level_at_valence_band_top_eV": null, "formation_energy_with_fermi_level_in_mid_gap_eV": null}, "structure": {"cell": {"a": 7.163, "c": 10.763}, "sites": [["K", "4d", 0, 0.5, 0.25], ["Se", "2a", 0, 0, 0], ["Br", "4e", 0, 0, 0.2403], ["Br", "8h", 0.2053, 0.2957, 0]], "relaxed_in": "r²SCAN+rVV10", "starting_structure": "a calculated one from the Materials Cloud three-dimensional crystals database, as copied in the data set Massive Atomic Diversity"}, "ground_state": {"method": "r²SCAN+rVV10", "program": "our DFT code", "energy_above_hull_meV_per_atom": 0, "magnetic_order": "none"}, "notes_on_the_results": {"notes": ["The band edges are HSE06's, by our DFT code, 2.5 eV apart. Aligned by the mean electrostatic potential, HSE06's valence-band top lies 0.24 eV below r²SCAN+rVV10's, and its conduction-band bottom 0.23 eV above r²SCAN+rVV10's, whose gap is 2.01 eV with the supercell's settings. Unless it is said below, a deep level stays put while those edges move, so its depth changes by that edge's shift.", "The defect's levels aren't settled, since at a charge of +3 and −3 the whole cell rearranged. Started from the same rearrangement, the perfect supercell gains nothing that matters in PBEsol, so the rearrangement is the defect's own, and reaches too far for this cell.", "The study goes on without counting those runs of the defect, so none of the numbers below is settled. That leaves no calculated state at a charge of −3, though one there may be stable. It may lie far lower, so any formation energy below may be far too high, and any charge beyond those that were calculated is a guess. As the Fermi level rises through the gap, the defect's charge goes from +2 to +1, then 0, then −1, then −2. (+2/+1) lies 0.41 eV above the valence-band top and 2.07 eV below the conduction-band bottom. (+1/0) lies 1.54 eV above the valence-band top and 0.93 eV below the conduction-band bottom. (0/−1) lies 2.01 eV above the valence-band top and 0.46 eV below the conduction-band bottom. (−1/−2) lies 2.10 eV above the valence-band top and 0.38 eV below the conduction-band bottom.", "At a charge of +1, it has 6 Br at 2.47 to 2.78 Å. At a charge of 0, with one unpaired electron and 46% of the atoms' spin on one Se, it has 6 Br at 2.31 to 2.73 Å. At a charge of +2, with one unpaired electron and 48% of the atoms' spin on one Cu, it has 6 Br at 2.38 to 2.77 Å. At a charge of −1, it has 6 Br at 2.24 to 2.73 Å. At a charge of −2, with one unpaired electron and 74% of the atoms' spin on two Se and two Br, it has 6 Br at 2.33 to 2.77 Å.", "Formation energy, not settled: 0.56 eV with the Fermi level in mid-gap (−1.09 eV at the valence-band top and 0.02 eV at the conduction-band bottom), with a chemical potential, counted from the element at 0 K, of −0.67 eV for Cu, in equilibrium with elemental Se, solid KBr from the Materials Project and solid KCuBr₃ (structure by analogy). By these energies the crystal can't form from Br₂ at 1000 K and 1 bar (−1.08 eV for Br), so the growth that needs the least of that gas is taken, whether or not it is the best. Where the energy is below zero, the defect would form until it had moved the Fermi level.", "At a charge of 0 the defect can capture a hole from the valence-band top, which frees 1.54 eV. Its luminescence isn't settled, since its levels aren't, so these numbers are only for information. The atoms then move, by 8.2 amu^½ Å in mass-weighted distance, and give 0.56 eV to phonons, so the emission peaks at 0.98 eV. Of that relaxation, 0.19 eV is the correction for the cell's size, mostly for the ions' polarisation beyond it. The motion and its forces are only those within the cell. By the forces that set off that motion, the phonons' mean energy is 15 meV, and so the Huang–Rhys factor is 36. That makes the band 0.22 eV wide at half its height in the cold, and 0.41 eV at 300 K. The two states' parabolas cross 0.43 eV up, which is the classical barrier to capture without light. Any error in HSE06's gap passes into these energies.", "At a charge of +3, −1 and −3 at least one starting structure didn't settle, or rearranged the whole cell, and is left out. Where Cu has a partly filled d or f shell, its levels are less sure, since r²SCAN misplaces such a shell. The spin isn't settled, since with two unpaired electrons the charge of −1 lies only about 0.01 eV higher than with none.", "These further numbers aren't settled. States at a charge of +3 and −3 aren't counted, since the whole cell rearranged. If they are counted, then by r²SCAN+rVV10's own states, at +3, +2, +1, 0, −1, −2 and −3, (−2/−3) lies 0.35 eV below the conduction-band bottom, and the uncounted state at a charge of +3 misses being stable by 0.28 eV.", "Another form of this crystal is 2 meV per atom lower, so this one may be unstable to a distortion that this supercell can't hold."], "on_the_method": {"known_error": "This sort of defect wasn't checked systematically, but donors' levels deeper than 0.1 eV were 0.4 eV from measured ones on average, and anion vacancies' 0.6 eV; formation energies were 0.5 eV off for Schottky and Frenkel pairs, nearly all in halides, and a like calculation of neutral oxygen vacancies was 0.8 eV off."}}, "run_times": {"this_property": ["Our DFT code, r²SCAN single point, 2 runs (18 atoms): 12 s (36 k-points) and 15 s (72 k-points) on 4 vCPUs (AMD EPYC).", "Our DFT code, r²SCAN single point with band energies (18 atoms, 36 k-points, bands at 30 k-points): 11 s on 16 vCPUs (AMD EPYC).", "Our DFT code, r²SCAN single point with band energies (18 atoms, 36 k-points, bands at 13 k-points): 17 s on 4 vCPUs (AMD EPYC).", "Our DFT code, HSE06 single point (18 atoms, 32 k-points): 50 s on 32 vCPUs (Intel Xeon).", "Our DFT code, r²SCAN single point with band energies (18 atoms, 32 k-points, bands at 4 k-points): 13 s on 4 vCPUs (Intel Xeon).", "Our DFT code, r²SCAN DFPT Γ-point phonons, permittivity and Born charges with their ground state (18 atoms, 36 k-points, further k-points of its own for the field's response): 88 s on 16 vCPUs (Intel Xeon).", "pydefect, finite-size charge corrections, 25 runs: 2 to 3 s each on 4 vCPUs (AMD EPYC), summing to 63 s.", "Its runs, timed or not, include those on the perfect crystal, and any on an element, but not those behind its hull of competing phases."]}}